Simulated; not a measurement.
{"formula": "CsIO3", "space_group": "R3m", "property": "relaxed structure and ground state", "method": {"name": "BEEF-vdW", "program": "VASP 6.6.1", "in_general": "The crystal is relaxed with density functional theory in VASP, a plane-wave PAW code, using BEEF-vdW, a nonlocal van der Waals functional that was trained on molecules, solids and surfaces, with spin. DFT starts from a learned potential's guess (PET-MAD or PET-OMat) where that lies near the starting structure, and from the starting structure too where the guess goes far. A few collinear magnetic orders are tried wherever a moment survives, and the relaxation keeps the starting symmetry unless such an order lowers it. All this is at 0 K, for perfectly ordered crystals, without zero-point energy, spin–orbit coupling or a Hubbard U. VASP gives the energies, forces and stresses, and our own optimiser moves the atoms and the cell, with the stress corrected for the finite cutoff."}, "structure": {"cell": {"a": 6.839, "c": 8.616}, "sites": [["Cs", "3a", 0, 0, 0], ["I", "3a", 0, 0, 0.4811], ["O", "9b", 0.138, 0.862, 0.3861]], "relaxed_in": "BEEF-vdW", "starting_structure": "a calculated one from the Open Quantum Materials Database", "before_relaxation": {"space_group": "R3m", "cell": {"a": 6.53, "c": 8.004}, "sites": [["Cs", "3a", 0, 0, 0], ["I", "3a", 0, 0, 0.4803], ["O", "9b", 0.1435, 0.8565, 0.373]]}}, "values": {"volume_Å3_per_atom": 23.27, "density_g_per_cm3": 4.39, "formation_energy_eV_per_atom": -0.992, "band_gap_eV": 3.48, "least_direct_gap_eV": 3.48, "magnetic_order": "none"}, "notes_on_the_results": {"notes": ["Relaxed CsIO₃: space group R3m, 5 atoms in the primitive cell, 23.27 Å³ per atom, 4.39 g/cm³", "Neighbours: Cs has 12 O (3 at 3.35, 6 at 3.47 and 3 at 3.71 Å) [distorted CsO₁₂ cuboctahedron]. I has 3 O at 1.83 Å [IO₃ trigonal pyramid]. O has 1 I at 1.83 Å and 4 Cs (1 at 3.35, 2 at 3.47 and 1 at 3.71 Å). The shortest Cs–I distance is 4.15 Å.", "Formation energy: −0.992 eV per atom, from bcc Cs (space group Im-3m), solid I₂ (space group Cmce) and O₂ molecules.", "Magnetism: no moments survive from a start with parallel spins.", "Band gap (BEEF-vdW): 3.48 eV, direct, at the zone-boundary point k = (0, 0, 1.5). Here k is in the reciprocal axes of the conventional cell."]}, "run_times": {"this_calculation": ["VASP, BEEF-vdW single point, 2 runs (5 atoms): 23 s (54 k-points, spin-polarised, light settings) and 35 s (196 k-points) on 16 vCPUs.", "The learned potential PET-OMat, finite-difference Hessian to precondition DFT's relaxation (5 atoms): 7 s on 4 vCPUs (Intel Xeon).", "VASP, BEEF-vdW relaxation (5 atoms, 54 k-points, 4 steps): 65 s on 16 vCPUs (AMD EPYC).", "VASP, BEEF-vdW single point with band energies (5 atoms, 108 k-points, bands at 86 k-points): 63 s on 16 vCPUs (Intel Xeon).", "Together these used 50 vCPU-minutes."]}}